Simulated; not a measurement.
{"formula": "Li2SrCaI6", "space_group": "R3", "property": "electric field gradients and quadrupole couplings", "method": {"name": "r²SCAN+rVV10", "program": "dft", "known_error": "In our tests on 74 crystals, 83 quadrupole couplings of various elements lay typically 10% from the measured ones, and within 25% four times in five, though small ones can be far off."}, "notes": ["The gradients are for atoms at rest. Vzz is the tensor's principal value of largest size. A coupling is the size of eQVzz/h, for the isotope's tabulated quadrupole moment Q (Stone, IAEA, INDC(NDS)-0833, 2021). A site's number counts its element's sites in the structure's order.", "Spin–orbit coupling is left out, which can move the gradients at and beside I. In our tests it moved some heavy elements' by next to nothing, and Bi's in Bi₂Se₃ by over half.", "The remaining notes are on the crystal's structure and ground state.", "The gap of a halide in r²SCAN+rVV10 is typically 25 to 35% too narrow, by our tests.", "With spin–orbit coupling a gap in r²SCAN+rVV10 is usually too narrow, so it needn't be nearer the real one than the gap without."], "structure": {"cell": {"a": 7.726, "c": 21.129}, "sites": [["Li", "3a", 0, 0, 0], ["Li", "3a", 0, 0, 0.4973], ["Sr", "3a", 0, 0, 0.1903], ["Ca", "3a", 0, 0, 0.6869], ["I", "9b", 0.0002, 0.3567, 0.7554], ["I", "9b", 0.0047, 0.6274, 0.258]], "relaxed_in": "r²SCAN+rVV10", "starting_structure": "a calculated one from the Alexandria database"}, "values": {"sites": {"Li1": {"Vzz_1e21_V_per_m2": 0.005, "asymmetry": 0.0, "isotope": "7Li", "quadrupole_coupling_size_MHz": 0.0052, "highest_NQR_line_MHz": 0.0026}, "Li2": {"Vzz_1e21_V_per_m2": 0.0}, "Sr": {"Vzz_1e21_V_per_m2": 0.93, "asymmetry": 0.0, "isotope": "87Sr", "quadrupole_coupling_size_MHz": 6.83, "highest_NQR_line_MHz": 1.14}, "Ca": {"Vzz_1e21_V_per_m2": 0.25, "asymmetry": 0.0, "isotope": "43Ca", "quadrupole_coupling_size_MHz": 0.243, "highest_NQR_line_MHz": 0.052}, "I1": {"Vzz_1e21_V_per_m2": -11.4, "asymmetry": 0.62, "Vzz_axis": "at 86° to its shortest bond (to Li)", "isotope": "127I", "quadrupole_coupling_size_MHz": 189, "highest_NQR_line_MHz": 53.3}, "I2": {"Vzz_1e21_V_per_m2": -9.97, "asymmetry": 0.42, "Vzz_axis": "at 83° to its shortest bond (to Li)", "isotope": "127I", "quadrupole_coupling_size_MHz": 166, "highest_NQR_line_MHz": 48.2}}}, "ground_state": {"method": "r²SCAN+rVV10", "program": "dft", "energy_above_hull_meV_per_atom": 28, "magnetic_order": "none"}, "notes_on_the_results": {"notes": ["By Löwdin's projections, I1's p orbital along the axis of Vzz holds 1.88 electrons, and the two across it 1.82 each on average; I2's p orbital along the axis of Vzz holds 1.87 electrons, and the two across it 1.82 each on average. These counts move charge from anions to cations, so they compare only between sites with like neighbours, and to about 0.03 electron. In our tests an imbalance of under 0.2 electron followed the gradient poorly.", "At Li2, Vzz is under 0.005 in size, and is counted as zero."]}, "run_times": {"this_property": ["r²SCAN+rVV10 single point with electric field gradients (10 atoms, 5×5×5 k-mesh): 66 s on 4 vCPUs (Intel Xeon).", "r²SCAN+rVV10 single point (10 atoms, 5×5×5 k-mesh): 81 s on 4 vCPUs (Intel Xeon).", "Together these used 9.8 vCPU-minutes."]}}